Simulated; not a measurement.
{"formula": "CrHP2O7·7H2O", "space_group": "P-1", "property": "magnetic ground state among collinear orders", "method": {"name": "r²SCAN+U+rVV10 (U = 1 eV on Cr)", "program": "dft", "known_error": "On oxides and halides with a U in our tests, it told rightly whether a magnet has a net moment or is an antiferromagnet in 158 of 184, missed measured ordered moments by 0.3 μB on average, and gave an order to 10 of 11 that really have none. Its competing phases and elements may have used any of our builds. Put on one zero, their energies agreed within 0.13 meV per atom in nine of ten, but about one magnetic run in fifty ended in another state."}, "notes": ["The moments are spins alone, and a site's is that within a sphere whose radius is about 0.4 of its atom's shortest bond.", "In our tests on oxides, the gap in r²SCAN with a U missed measured ones by 0.5 eV on average, and was about as often too wide as too narrow."], "caution": "Some of these results are doubtful; see the notes after them.", "structure": {"cell": {"a": 6.926, "b": 8.735, "c": 10.513, "alpha": 68.21, "beta": 88.3, "gamma": 68.41}, "sites": [["Cr", "2i", 0.2247, 0.0822, 0.2313], ["H", "2i", 0.0781, 0.2649, 0.8263], ["H", "2i", 0.1142, 0.0843, 0.8156], ["H", "2i", 0.1758, 0.2779, 0.5993], ["H", "2i", 0.158, 0.2693, 0.4524], ["H", "2i", 0.2263, 0.8574, 0.4738], ["H", "2i", 0.2127, 0.405, 0.1036], ["H", "2i", 0.2332, 0.7635, 0.3671], ["H", "2i", 0.2625, 0.5868, 0.2556], ["H", "2i", 0.3003, 0.4709, 0.4151], ["H", "2i", 0.3962, 0.8749, 0.0907], ["H", "2i", 0.4026, 0.2689, 0.0569], ["H", "2i", 0.436, 0.4644, 0.6767], ["H", "2i", 0.4174, 0.1145, 0.8247], ["H", "2i", 0.4417, 0.0853, 0.5877], ["H", "2i", 0.4609, 0.8838, 0.6538], ["P", "2i", 0.2041, 0.674, 0.7203], ["P", "2i", 0.1965, 0.7346, 0.9729], ["O", "2i", -0.0042, 0.1009, 0.1138], ["O", "2i", 0.0338, 0.2524, 0.3056], ["O", "2i", 0.1502, 0.6135, 0.1055], ["O", "2i", 0.1611, 0.1835, 0.7835], ["O", "2i", 0.1771, 0.8798, 0.378], ["O", "2i", 0.2433, 0.2856, 0.5149], ["O", "2i", 0.2848, 0.4974, 0.6952], ["O", "2i", 0.2724, 0.6138, 0.8804], ["O", "2i", 0.2627, 0.29, 0.0917], ["O", "2i", 0.3028, 0.7995, 0.6359], ["O", "2i", 0.3264, 0.5716, 0.3452], ["O", "2i", 0.3729, 0.7897, 0.9899], ["O", "2i", 0.429, 0.9189, 0.1598], ["O", "2i", 0.4582, 0.0387, 0.3593]], "relaxed_in": "r²SCAN+U+rVV10 (U = 1 eV on Cr)", "starting_structure": "a measured one from the Crystallography Open Database"}, "values": {"magnetic_order": "ferromagnetic", "kind_of_order_is_decided_in_this_method": false, "net_moment_μB_per_formula_unit": 3.0, "magnetisation_T": 0.13, "site_moments_μB": {"Cr": 2.43}, "list_of_orders": [{"order": "spins opposed in half of the Cr–Cr pairs at 6.31 Å, all at 6.35 Å and all at 6.67 Å", "energy_meV_per_magnetic_atom": 0.0}, {"order": "spins opposed in half of the Cr–Cr pairs at 6.31 Å, all at 6.35 Å and none at 6.67 Å", "energy_meV_per_magnetic_atom": 0.0}, {"order": "spins opposed in none of the Cr–Cr pairs at 6.31 Å, none at 6.35 Å and all at 6.67 Å", "energy_meV_per_magnetic_atom": 0.0}, {"order": "parallel spins", "energy_meV_per_magnetic_atom": 0}, {"order": "spins opposed in all of the Cr–Cr pairs at 6.31 Å, none at 6.35 Å and all at 6.67 Å", "energy_meV_per_magnetic_atom": 0.1}]}, "ground_state": {"method": "r²SCAN+U+rVV10", "program": "dft", "energy_above_hull_meV_per_atom": 0}, "notes_on_the_results": {"notes": ["By their coarse meshes of k-points, the list's energies can be several meV off.", "The lowest orders that were compared lie within 1 meV per magnetic atom of each other, so in this method the crystal would order only below about 10 K, if at all, unless other pairs of spins couple more strongly.", "The magnetic order is undecided, since the lowest states are too close to rank with confidence. One of them has opposed spins and no net moment, and the values are for another.", "This is the lowest state found from 17 collinear starts. The list's distances and energies, per Cr, are from rougher runs with fewer k-points, on the structure relaxed from parallel spins. The gap depends on the order: in r²SCAN+U+rVV10 and on the same k-points, another state, with opposed spins and no net moment, has a gap that is 0.06 eV wider. The list leaves out further states, from 0.0 up."]}}